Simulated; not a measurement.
{"formula": "Cr2UVO8", "space_group": "Cmmm", "property": "relaxed structure and formation energy", "method": {"name": "r²SCAN+U (U = 1 eV on Cr, 1 eV on uranium and 1 eV on V)", "program": "dft", "known_error": "On oxides and halides of Ce and uranium in our tests, it missed measured formation enthalpies by 0.04 eV per atom on average."}, "notes": ["A learned potential took the relaxation's first steps, and DFT finished it. No distortion of lower symmetry was looked for, except any that an order of spins or orbitals brings, so the crystal may be unstable against one.", "The values with spin–orbit coupling rest on a further run, with no atom moved and the spins started along c. All the others leave it out.", "The hull is built from a list of measured and predicted phases of these elements, in the same method. Most of those were relaxed by a learned potential and then loosely by DFT, which in a few left the potential's cell as it was.", "The energies of the metals with a U, and of O₂, F₂ and Cl₂, each have a shift that is fitted to measured formation enthalpies.", "A label such as O1 counts that element's sites, in the structure's order.", "Our list of phases has no other structure of this formula, so none was compared.", "Uranium has no stable isotope, so this crystal is radioactive.", "The formation energy isn't corrected for spin–orbit coupling.", "In our tests on oxides, the gap in r²SCAN with a U missed measured ones by 0.5 eV on average, and was about as often too wide as too narrow.", "r²SCAN+U can choose the wrong magnetic order, or give one to a crystal that really has none."], "caution": "Some of these results are doubtful; see the notes after them.", "values": {"formation_energy_eV_per_atom": -2.642, "energy_above_hull_meV_per_atom": 66, "band_gap_eV": 0.59, "gap_is_direct": false, "least_direct_gap_eV": 0.75, "density_g_per_cm3": 6.58, "volume_Å3_per_atom": 10.95, "magnetic_order": "ferromagnetic", "kind_of_order_is_decided_in_this_method": true, "net_moment_μB_per_formula_unit": 7.0, "band_gap_with_spin_orbit_eV": 0.58, "dimensions_of_bonding": 3, "is_polar": false, "nearest_neighbours_Å": {"V–O": 1.9, "Cr–O": 1.97, "U–O": 2.03}, "neighbours": {"Cr": "6 O (4 at 1.97 and 2 at 2.04 Å) [CrO₆ octahedron, angles 72 to 102°]", "U": "6 O (2 at 2.03 and 4 at 2.10 Å) [UO₆ octahedron, angles 77 to 103°]", "V": "6 O (2 at 1.90 and 4 at 1.96 Å) [VO₆ octahedron, angles 83 to 97°]", "O1": "1 U at 2.03 Å and 2 Cr at 2.04 Å", "O2": "1 V at 1.90 Å and 2 Cr at 1.97 Å", "O3": "1 V at 1.96 Å, 1 Cr at 1.97 Å and 1 U at 2.10 Å"}, "shortest_distances_of_other_pairs_Å": {"Cr–Cr": 2.92, "U–V": 3.11, "Cr–V": 3.54, "Cr–U": 3.62}, "lowest_mixture_of_other_formulas": [{"formula": "CrUO4", "space_group": "Pbcn", "share_of_atoms": 0.5, "formation_energy_eV_per_atom": -3.049, "structure_is_from": "the Materials Project"}, {"formula": "CrVO4", "space_group": "Cmcm", "share_of_atoms": 0.5, "formation_energy_eV_per_atom": -2.367, "structure_is_from": "the Materials Project"}], "energy_above_that_mixture_meV_per_atom": 66}, "structure": {"cell": {"a": 6.449, "b": 6.548, "c": 6.225}, "sites": [["Cr", "4k", 0, 0, 0.2656], ["U", "2b", 0.5, 0, 0], ["V", "2c", 0.5, 0, 0.5], ["O", "4g", 0.1857, 0, 0], ["O", "4h", 0.2046, 0, 0.5], ["O", "8n", 0, 0.301, 0.2645]], "relaxed_in": "r²SCAN+U (U = 1 eV on Cr, 1 eV on uranium and 1 eV on V)", "before_relaxation": {"source": "a calculated one from the Alexandria database", "space_group": "Cmmm", "cell": {"a": 6.543, "b": 6.659, "c": 6.307}, "sites": [["Cr", "4k", 0, 0, 0.2634], ["U", "2b", 0.5, 0, 0], ["V", "2c", 0.5, 0, 0.5], ["O", "4g", 0.1874, 0, 0], ["O", "4h", 0.2053, 0, 0.5], ["O", "8n", 0, 0.303, 0.2609]]}}, "notes_on_the_results": {"notes": ["Through its 6 O, Cr shares edges with 2 Cr, and corners with 4 U and 4 V. Through its 6 O, U shares edges with 2 V, and corners with 8 Cr. Through its 6 O, V shares edges with 2 U, and corners with 8 Cr.", "The formation energy is relative to Cr's fitted energy, uranium's fitted energy, V's fitted energy and O₂'s fitted energy.", "Occupations of the d and f shells' natural orbitals, out of 1 for each spin, with U = 1 eV on Cr and 1 eV on uranium and 1 eV on V: Cr, majority 0.97, 0.96 × 2, 0.32, 0.31 and minority 0.23 × 2, 0.09 × 2, 0.07; U, majority 0.35, 0.33, 0.28, 0.18, 0.15, 0.11, 0.02 and minority 0.31, 0.27, 0.22, 0.12, 0.11, 0.10, 0.02; V, majority 0.94, 0.35, 0.34, 0.30, 0.25 and minority 0.29, 0.28, 0.16, 0.14, 0.09.", "The electrons with a U may settle in several states, and this is the lowest that a search found in this cell.", "The band gap is indirect, from the zone-boundary point k = (0, 1, 0) to the zone-boundary point k = (0, 1, 0.5). Both edges of the gap belong to the majority spin. The least direct gap within one spin lies at the zone-boundary point k = (0, 1, 0). Here k is in the reciprocal axes of the conventional cell."]}, "run_times": {"relaxation_and_ground_state": ["The learned potential PET-OMat, first guess at the structure, which DFT may not use (12 atoms): 8 s on 4 vCPUs (Intel Xeon).", "r²SCAN+U single point, 13 runs (12 atoms): from 12 s (36 k-points, spin-polarised, light settings) to 84 s (288 k-points, spin-polarised) on 4 vCPUs (Intel Xeon), summing to 8.9 min.", "r²SCAN+U single point, 16 runs (spin-polarised): from 17 s (24 atoms, 75 k-points, light settings) to 4.8 min (48 atoms, 96 k-points) on 16 vCPUs (Intel Xeon), summing to 14 min.", "r²SCAN+U search for the lowest filling of the orbitals, 2 runs (12 atoms, 32 k-points, spin-polarised, light settings): 12 to 33 s each on 4 vCPUs (Intel Xeon).", "r²SCAN+U relaxation, 3 runs (spin-polarised): from 67 s (12 atoms, 150 k-points, 8 steps) to 4.5 min (48 atoms, 16 k-points, 6 steps) on 16 vCPUs (Intel Xeon), summing to 7.7 min.", "r²SCAN+U single point with band energies, 2 runs (12 atoms, 384 k-points, spin-polarised): 20 s (bands at 8 k-points) and 32 s (bands at 154 k-points) on 16 vCPUs (Intel Xeon).", "r²SCAN+U single point with band energies (12 atoms, 96 k-points, bands at 15 k-points, spin-polarised): 46 s on 4 vCPUs (Intel Xeon).", "r²SCAN+U+SOC single point with band energies (12 atoms, 96 k-points, bands at 15 k-points): 66 s on 16 vCPUs (Intel Xeon).", "Together these used 7.1 vCPU-hours."]}}